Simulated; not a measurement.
{"formula": "MnGaTeO6", "space_group": "C2/c", "property": "phonon spectrum", "method": {"name": "harmonic phonons by finite displacements in r²SCAN+U", "program": "The DFT code for the forces and phonopy 4.13 for the interpolation, with our own scripts for the force constants and sums", "known_error": "In our tests of r²SCAN on magnetic insulators, mostly with a U, the highest optical frequency at Γ, without any longitudinal shift, was typically 1% from the measured one and at worst 35% (17 crystals), and the entropy, which lacks the spins' part, up to 22% too low (4)."}, "notes": ["The force constants are from frozen waves at 6 distinct wavevectors, on a superlattice that is at least 9 Å across.", "The LO–TO splitting is from Born charges and ε∞ found by perturbation theory with PBEsol+U, on the crystal as relaxed in PBEsol+U, with a U of 3.9 eV on Mn, so the longitudinal modes and the highest frequency are less sure than the rest.", "The optical frequencies at Γ are without the shift of the longitudinal modes.", "On a superlattice under 10 Å across the displacements may be off by 5% or more, since it has few of the long waves on which they rest.", "The sums over the modes are given whether or not the crystal survives to each temperature, and leave out anharmonicity, thermal expansion and the spins' part.", "An instability between the calculated wavevectors could be missed, as could a weak one to a uniform strain.", "The Debye temperature is that of a Debye spectrum with the same mean frequency, and can lie far from the usual one, which rests on the sound waves.", "The dispersion's lines are in the reciprocal axes of the conventional cell, and run from Γ up to the wave that doubles the primitive cell. A point with * is interpolated, which is least sure for the lowest branches, and can make a real mode imaginary. At ζ = 0 the longitudinal modes have their shift for that direction. On a superlattice under 10 Å across, a low mode with * can be off by half or more, as one was in our test of HfVGe.", "Wavevectors q are in the reciprocal axes of the conventional cell. After ≡ comes the shortest equivalent one.", "The values leave out spin–orbit coupling.", "The remaining notes are on the crystal's structure and ground state.", "In our tests on oxides, the gap in r²SCAN with a U missed measured ones by 0.5 eV on average, and was about as often too wide as too narrow.", "r²SCAN+U can choose the wrong magnetic order, or give one to a crystal that really has none.", "With a U, an order of the d orbitals can distort a crystal far more than it really does."], "caution": "Some of these results are doubtful; see the notes after them.", "values": {"has_imaginary_modes": false, "highest_frequency_cm-1": 726, "optical_frequencies_at_gamma_cm-1": [87, 109, 121, 139, 166, 169, 189, 219, 237, 251, 252, 264, 273, 292, 296, 306, 315, 326, 330, 333, 349, 357, 363, 365, 372, 376, 396, 431, 442, 442, 444, 474, 496, 526, 531, 533, 558, 561, 580, 595, 595, 599, 624, 634, 663, 665, 678, 685, 701, 707, 711], "highest_longitudinal_frequency_at_gamma_cm-1": 722, "frequencies_at_zone_boundary_cm-1": {"q = (0, 0, 1/2)": [59, 59, 66, 66, 112, 112, 132, 132, 187, 187, 242, 242, 262, 262, 267, 267, 296, 296, 304, 304, 330, 330, 338, 338, 359, 359, 372, 372, 414, 414, 419, 419, 443, 443, 502, 502, 529, 529, 561, 561, 569, 569, 601, 601, 617, 617, 670, 670, 677, 677, 703, 703, 711, 711], "q = (1, 0, 0) ≡ (0, 1, 0)": [104, 109, 114, 122, 139, 156, 163, 170, 181, 191, 204, 217, 223, 226, 242, 267, 277, 283, 303, 307, 308, 321, 327, 353, 356, 368, 376, 388, 418, 418, 454, 455, 458, 473, 474, 474, 510, 527, 539, 543, 564, 578, 603, 617, 624, 636, 640, 648, 667, 675, 699, 709, 719, 722], "q = (1, 0, 1/2) ≡ (0, 1, 1/2)": [110, 110, 123, 123, 130, 130, 170, 170, 189, 189, 215, 215, 223, 223, 253, 253, 275, 275, 304, 304, 316, 316, 339, 339, 369, 369, 379, 379, 418, 418, 447, 447, 468, 468, 471, 471, 514, 514, 547, 547, 571, 571, 608, 608, 634, 634, 644, 644, 669, 669, 705, 705, 720, 720], "q = (1/2, 1/2, 0)": [113, 113, 122, 126, 128, 148, 161, 164, 180, 196, 201, 236, 241, 256, 257, 263, 265, 269, 281, 295, 298, 314, 319, 336, 351, 360, 366, 401, 405, 426, 429, 450, 454, 465, 477, 495, 498, 521, 561, 564, 581, 587, 607, 609, 613, 642, 652, 652, 662, 679, 699, 710, 712, 724], "q = (1/2, 1/2, 1/2)": [114, 119, 120, 124, 133, 136, 165, 170, 185, 189, 220, 220, 235, 244, 249, 260, 264, 279, 287, 291, 305, 314, 335, 338, 348, 350, 379, 385, 402, 420, 440, 452, 459, 461, 481, 489, 515, 516, 549, 572, 578, 588, 598, 600, 634, 642, 647, 656, 667, 668, 701, 711, 716, 717]}, "dispersion_cm-1": {"(ζ, 0, 0)": {"ζ = 0": [0, 0, 0, 87, 109, 121, 141, 167, 169, 189, 219, 238, 251, 252, 267, 273, 292, 296, 306, 315, 326, 333, 349, 350, 363, 364, 365, 372, 376, 396, 431, 442, 444, 468, 476, 496, 531, 533, 558, 561, 580, 590, 595, 595, 617, 624, 641, 663, 665, 685, 701, 707, 711, 722], "ζ = 1/2*": [114, 115, 123, 125, 136, 140, 163, 170, 173, 176, 218, 232, 249, 249, 258, 261, 269, 270, 286, 290, 301, 318, 318, 335, 346, 356, 374, 396, 411, 415, 433, 450, 460, 467, 474, 491, 505, 516, 555, 568, 577, 588, 611, 612, 622, 640, 649, 656, 662, 664, 707, 708, 713, 724], "ζ = 1": [104, 109, 114, 122, 139, 156, 163, 170, 181, 191, 204, 217, 223, 226, 242, 267, 277, 283, 303, 307, 308, 321, 327, 353, 356, 368, 376, 388, 418, 418, 454, 455, 458, 473, 474, 474, 510, 527, 539, 543, 564, 578, 603, 617, 624, 636, 640, 648, 667, 675, 699, 709, 719, 722]}, "(0, ζ, 0)": {"ζ = 0": [0, 0, 0, 87, 109, 121, 139, 166, 169, 195, 221, 237, 251, 254, 264, 273, 292, 305, 315, 325, 329, 330, 333, 349, 357, 363, 372, 376, 381, 396, 431, 442, 444, 458, 474, 496, 526, 531, 558, 561, 573, 595, 595, 599, 608, 634, 636, 663, 665, 678, 701, 707, 709, 718], "ζ = 1/2*": [63, 69, 112, 119, 122, 133, 136, 150, 181, 185, 218, 223, 245, 247, 259, 260, 284, 294, 306, 316, 322, 328, 330, 349, 364, 368, 369, 386, 398, 413, 429, 448, 459, 466, 471, 482, 519, 534, 554, 555, 561, 588, 589, 616, 619, 635, 645, 651, 664, 670, 702, 709, 716, 721], "ζ = 1": [104, 109, 114, 122, 139, 156, 163, 170, 181, 191, 204, 217, 223, 226, 242, 267, 277, 283, 303, 307, 308, 321, 327, 353, 356, 368, 376, 388, 418, 418, 454, 455, 458, 473, 474, 474, 510, 527, 539, 543, 564, 578, 603, 617, 624, 636, 640, 648, 667, 675, 699, 709, 719, 722]}, "(0, 0, ζ)": {"ζ = 0": [0, 0, 0, 87, 109, 121, 140, 169, 172, 189, 219, 239, 251, 264, 273, 275, 292, 296, 306, 315, 329, 333, 334, 349, 359, 363, 365, 372, 376, 396, 431, 442, 444, 451, 496, 503, 531, 533, 558, 561, 561, 580, 595, 595, 611, 624, 663, 665, 678, 685, 689, 701, 707, 711], "ζ = 1/4*": [32, 34, 55, 80, 98, 124, 138, 151, 179, 190, 227, 244, 255, 261, 271, 282, 283, 299, 305, 310, 332, 332, 334, 344, 358, 360, 368, 372, 387, 405, 428, 439, 442, 445, 498, 503, 530, 532, 559, 562, 564, 576, 598, 598, 613, 622, 666, 667, 676, 682, 695, 702, 708, 713], "ζ = 1/2": [59, 59, 66, 66, 112, 112, 132, 132, 187, 187, 242, 242, 262, 262, 267, 267, 296, 296, 304, 304, 330, 330, 338, 338, 359, 359, 372, 372, 414, 414, 419, 419, 443, 443, 502, 502, 529, 529, 561, 561, 569, 569, 601, 601, 617, 617, 670, 670, 677, 677, 703, 703, 711, 711]}}, "density_of_states": {"bin_width_cm-1": 40, "percent_of_modes": [0, 1, 5, 7, 6, 5, 8, 8, 6, 6, 5, 7, 4, 4, 6, 5, 8, 6, 1]}, "mean_frequency_cm-1": 400, "mean_frequency_by_element_cm-1": {"Mn": 246, "Ga": 235, "Te": 257, "O": 477}, "debye_temperature_of_the_mean_frequency_K": 767, "widest_gap_cm-1": 0, "zero_point_energy_meV_per_atom": 74.4, "vibrational_free_energy_meV_per_atom": {"50 K": 74, "100 K": 73, "200 K": 67, "298 K": 53, "600 K": -22, "1000 K": -176}, "vibrational_entropy_J_per_K_mol_atoms": {"50 K": 0.7, "100 K": 3.2, "200 K": 9.8, "298 K": 16.2, "600 K": 30.7, "1000 K": 42.8}, "isochoric_heat_capacity_J_per_K_mol_atoms": {"50 K": 1.8, "100 K": 6.0, "200 K": 13.6, "298 K": 18.1, "600 K": 22.8, "1000 K": 24.1}, "isochoric_specific_heat_at_298_K_J_per_g_K": 0.467, "mean_on_site_force_constant_N_per_m": {"Mn": 230, "Ga": 295, "Te": 728, "O": 240}, "rms_displacement_along_one_axis_at_298_K_Å": {"Mn": 0.064, "Ga": 0.068, "Te": 0.054, "O": 0.072}, "rms_displacement_along_one_axis_at_0_K_Å": {"Mn": 0.038, "Ga": 0.037, "Te": 0.028, "O": 0.052}, "rms_displacement_by_axis_at_298_K_Å": {"Mn": {"a": 0.061, "b": 0.068, "c": 0.064}, "Ga": {"a": 0.059, "b": 0.06, "c": 0.081}, "Te": {"a": 0.052, "b": 0.052, "c": 0.059}, "O": {"a": 0.071, "b": 0.071, "c": 0.075}}}, "structure": {"cell": {"a": 4.942, "b": 8.828, "c": 8.805, "beta": 90.86}, "sites": [["Mn", "4a", 0, 0, 0], ["Ga", "4e", 0, 0.3203, 0.25], ["Te", "4e", 0, 0.6523, 0.25], ["O", "8f", 0.1614, 0.4914, 0.3694], ["O", "8f", 0.1762, 0.1542, 0.374], ["O", "8f", 0.1764, 0.1934, 0.8647]], "relaxed_in": "r²SCAN+U (U = 1.7 eV on Mn)", "starting_structure": "a calculated one from the Alexandria database"}, "ground_state": {"method": "r²SCAN+U", "program": "dft", "energy_above_hull_meV_per_atom": 80, "magnetic_order": "ferromagnetic"}, "notes_on_the_results": {"notes": ["The zone's boundary is listed only where a wave doubles the cell. The softest mode there has 37% of its kinetic energy on Te, 29% on O, 24% on Ga and 10% on Mn.", "The spectrum has no gap wider than 6 cm⁻¹.", "The forces are those of its calculated ferromagnetic order at 0 K.", "Its d or f orbitals are ordered, and how its modes split depends on which of their states the search found.", "The remaining notes are on the crystal's structure and ground state.", "The crystal's relaxation began in space group P-31c with 18 atoms in the primitive cell, and didn't keep that symmetry.", "The gap depends on the magnetic order: on the k-points of the final runs in r²SCAN+U, an order with opposed spins at +1.3 meV per Mn has a gap about 0.4 eV wider than the given order's."]}, "run_times": {"this_property": ["r²SCAN+U single point, 134 runs (spin-polarised): from 28 s (18 atoms, 320 k-points) to 2.5 min (36 atoms, 160 k-points) on 16 vCPUs, summing to 3.9 h.", "PBEsol+U single point, 4 runs (18 atoms, spin-polarised): from 10 s (30 k-points, light settings) to 15 s (48 k-points) on 4 vCPUs (AMD EPYC), summing to 49 s.", "PBEsol+U single point, 2 runs (18 atoms, spin-polarised): 14 s (245 k-points) and 15 s (240 k-points) on 16 vCPUs (AMD EPYC).", "PBEsol+U search for the lowest filling of the orbitals, 2 runs (18 atoms, 18 k-points, spin-polarised, light settings): 10 to 11 s each on 4 vCPUs (AMD EPYC).", "PBEsol+U relaxation (18 atoms, 96 k-points, spin-polarised, 7 steps): 17 s on 16 vCPUs (AMD EPYC).", "PBEsol+U single point with band energies, 3 runs (18 atoms, 245 k-points, spin-polarised): from 13 s to 29 s (both of those: bands at 15 k-points) on 16 vCPUs (AMD EPYC), summing to 67 s.", "PBEsol+U DFPT permittivity and Born charges with their ground state (18 atoms, 245 k-points, further k-points of its own for the field's response, spin-polarised): 1.9 min on 16 vCPUs (AMD EPYC).", "phonopy, phonon spectrum and thermal properties from given force constants (18 atoms): 10 s on 4 vCPUs (AMD EPYC).", "phonopy, phonon density of states from given force constants (18 atoms): 5 s on 4 vCPUs (AMD EPYC).", "phonopy, phonon dispersion from given force constants (18 atoms): 2 s on 4 vCPUs (AMD EPYC).", "Together these used 63 vCPU-hours."]}}